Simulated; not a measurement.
{"formula": "In6MoO12", "space_group": "R-3", "property": "point defect", "of": {"defect": "Sn on In's site"}, "method": {"name": "r²SCAN supercell at one k-point, searched from several starting structures in PBEsol, corrected for its size, and set against HSE06's band edges", "program": "VASP 6.6.1, with our DFT code for the band edges and the permittivity, and pydefect 0.10.1 for the correction"}, "notes": ["Charges from +1 to −1 were calculated, in a supercell of 76 atoms whose images lie 9.5 Å apart. There, at one mean-value k-point, away from Γ, VASP relaxed eleven defect structures with PBEsol, and then, with r²SCAN, the best at each charge that the defect held. A relaxation stops, often at its first step in the second functional, once it is predicted to gain under 4 meV more in the first or 8 meV in the second, and that gain is counted. One that runs out of steps may have up to 50 meV left. The size correction (after Kumagai and Oba) uses a static permittivity of 21 to 99 by axis.", "Only the nearest neighbours are listed, so longer bonds may be left out. In such a compound of Mo, HSE06's gap may be too wide as well as too narrow, and the levels' depths err with it. The edges' error also passes into the formation energies of charged states, and of those with a shallow or localised carrier.", "The remaining notes are on the crystal's structure and ground state.", "The gap in r²SCAN is typically 20 to 30% too narrow, by our tests."], "caution": "Some of these results are doubtful; see the notes after them.", "structure": {"cell": {"a": 9.508, "c": 8.951}, "sites": [["In", "18f", 0.0336, 0.2497, 0.6445], ["Mo", "3a", 0, 0, 0], ["O", "18f", 0.0172, 0.1768, 0.8814], ["O", "18f", 0.0195, 0.2187, 0.3946]], "relaxed_in": "r²SCAN", "starting_structure": "a calculated one from the Alexandria database"}, "values": {"host_band_gap_eV": 3.67, "stable_charges": [1], "further_charges_may_be_stable": true, "transition_levels": [], "formation_energy_with_fermi_level_at_valence_band_top_eV": {"+1": -2.89}, "formation_energy_with_fermi_level_in_mid_gap_eV": -1.06, "growth_for_these_energies": {"favours_the_defect": "most", "chemical_potentials_from_elements_at_0_K_eV": {"Sn": -1.27, "In": -1.38}, "in_equilibrium_with": ["the phases into which the crystal would decompose, in its place", "solid In₂O₃ from the Materials Project", "solid In₂Mo₃O₁₂ from the Materials Project", "solid MoO₂ from the Materials Project", "solid SnO₂ from the Materials Project"]}}, "ground_state": {"method": "r²SCAN", "program": "our DFT code", "energy_above_hull_meV_per_atom": 32, "magnetic_order": "none"}, "notes_on_the_results": {"notes": ["Aligned by the mean electrostatic potential, HSE06's valence-band top lies 0.74 eV below r²SCAN's, and its conduction-band bottom 0.20 eV above r²SCAN's, whose gap is 2.73 eV with the supercell's settings. Unless it is said below, a deep level stays put while those edges move, so its depth changes by that edge's shift.", "It isn't known whether the defect can turn negative.", "At a charge of +1, it has 6 O at 2.02 to 2.18 Å, where In had 6 O at 2.07 to 2.29 Å. At a charge of 0 the defect has the localised electron. 69% of its orbital is on one Mo. The Mo's 6 bonds to O, of 1.88 to 2.03 Å, change by between −0.02 and +0.12 Å.", "These energies put the crystal 32 meV per atom above its competing phases of other formulas, so it is taken as level with them, which narrows the chemical potentials' range or fixes them.", "The following capture's numbers are only for information, and aren't settled, since the energy of one of its two charges isn't. At a charge of 0 the defect can capture a hole from the valence-band top, which frees 2.96 eV. The atoms then move, by 3.4 amu^½ Å in mass-weighted distance, and give 0.98 eV to phonons, so the emission peaks at 1.97 eV. Of that relaxation, 0.35 eV is the correction for the cell's size, mostly for the ions' polarisation beyond it. The motion and its forces are only those within the cell. By the forces that set off that motion, the phonons' mean energy is 57 meV, and so the Huang–Rhys factor is 17. That makes the band 0.56 eV wide at half its height in the cold, and 0.62 eV at 300 K. The two states' parabolas cross 0.99 eV up, which is the classical barrier to capture without light. Any error in HSE06's gap passes into these energies.", "At a charge of −1 the extra electrons spread widely from each of the search's usual starting structures that settled in PBEsol, whose conduction band lies too low. So four distorted starting structures were relaxed again at a k-point where that band lies 0.06 eV higher. None gave a settled structure with those electrons localised in the gap. A DX centre isn't ruled out.", "An electron traps itself beside it by 0.71 eV, and in the perfect crystal by 0.64 eV, so the defect hardly binds it, and the energy and levels at a charge of 0 aren't counted.", "These numbers aren't settled, and are only for information. With the Fermi level at the valence-band top, the formation energy came out at 0.07 eV at a charge of 0. A localised carrier's energy is from an orbital of the distorted cell without it, and moves with its band edge from r²SCAN to HSE06. Counted from the valence-band top, the runs put the level (+1/0) at 2.96 eV.", "O₂ is taken as no richer than at 1000 K and 1 bar, and all else is at 0 K. With the Fermi level less than 2.89 eV above the valence-band top its energy is below zero, so it would form until it had pushed the Fermi level back."], "on_the_method": {"known_error": "Twenty donors' levels were 0.15 eV from measured ones on average, but the seven deeper than 0.1 eV were 0.4 off and the worst 1.4; formation energies were 0.5 eV off for Schottky and Frenkel pairs, nearly all in halides, and a like calculation of neutral oxygen vacancies was 0.8 eV off."}}, "run_times": {"this_property": ["Our DFT code, r²SCAN single point (19 atoms, 54 k-points): 9 s on 4 vCPUs (Intel Xeon 6975P-C).", "Our DFT code, HSE06 single point with band energies (19 atoms, 54 k-points, bands at 3 k-points): 57 s on 16 vCPUs (AMD EPYC).", "Our DFT code, r²SCAN single point with band energies (19 atoms, 100 k-points, bands at 4 k-points): 5 s on 16 vCPUs (Intel Xeon).", "Our DFT code, r²SCAN DFPT Γ-point phonons, permittivity and Born charges with their ground state (19 atoms, 81 k-points, further k-points of its own for the field's response): 62 s on 16 vCPUs (AMD EPYC).", "Our DFT code, r²SCAN DFPT Γ-point phonons with their ground state (19 atoms, 275 k-points): 84 s on 16 vCPUs (AMD EPYC).", "pydefect, finite-size charge corrections, 18 runs: 2 to 4 s each on 4 vCPUs, summing to 43 s.", "Its runs, timed or not, include those on the perfect crystal, and any on an element, but not those behind its hull of competing phases."]}}